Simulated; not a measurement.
{"formula": "LiY3GeS7", "space_group": "P6_3", "property": "refractive index and optical absorption", "method": {"name": "r²SCAN by independent particles, moved to HSE06's gap, without excitons, local fields, phonons or spin–orbit coupling", "program": "dft", "known_error": "In our tests on 54 crystals with direct gaps over 1.2 eV, it missed the refractive index measured below the gap by 3% on average, while Abbe numbers were about a quarter too high, and absorption near the edge was often only half the measured."}, "notes": ["The onsets share the error of HSE06's gap. In our tests on 150 semiconductors to which it gave 1 to 4 eV, HSE06 missed the measured gap by 0.3 eV on average, and was up to about 1 eV too narrow in ionic ones.", "Coordinates of k are in the reciprocal axes of the conventional cell.", "The remaining notes are on the crystal's structure and ground state.", "The gap in r²SCAN is typically 20 to 30% too narrow, by our tests."], "values": {"refractive_index_at_long_wavelengths": 2.52, "electronic_permittivity": 6.36, "refractive_index_at_589_nm": 2.66, "refractive_index_at_589_nm_by_polarisation": {"across c": 2.65, "along c": 2.69}, "birefringence_at_long_wavelengths": 0.039, "birefringence_at_589_nm": 0.047, "abbe_number": 14, "onset_of_direct_absorption_at_1_per_μm_eV": 3.4, "onset_above_band_gap_eV": 0.28, "onset_of_direct_absorption_at_10_per_μm_eV": 3.82, "direct_absorption_at_589_nm_per_μm": 0, "efficiency_of_an_ideal_solar_cell_0.5_μm_thick_by_direct_absorption_percent": 1.7}, "structure": {"cell": {"a": 9.752, "c": 5.941}, "sites": [["Li", "2a", 0, 0, 0], ["Y", "6c", 0.1429, 0.3605, 0.203], ["Ge", "2b", "1/3", "2/3", 0.627], ["S", "2b", "1/3", "2/3", -0.0025], ["S", "6c", 0.1021, 0.2485, 0.7716], ["S", "6c", 0.0966, 0.5734, 0.4691]], "relaxed_in": "r²SCAN", "starting_structure": "a guess, made by putting other elements into another crystal's structure, and relaxing or resizing it with learned potentials"}, "ground_state": {"method": "r²SCAN", "program": "dft", "energy_above_hull_meV_per_atom": 0, "magnetic_order": "none"}, "notes_on_the_results": {"notes": ["Every transition is moved up by 0.60 eV, which makes the least direct gap 3.15 eV, as in HSE06. The band gap in HSE06 is 3.12 eV, and without phonons nothing is absorbed between the two.", "The transition across r²SCAN's least direct gap, at a point near k = (0, 0, 0.34), is forbidden or nearly so: its Kane energy 2|p|²/m is under 0.01 eV. The first transition at that point whose mean Kane energy is 1 eV or more lies 0.80 eV higher.", "Some polarisation reaches 1 per μm at 3.38 eV, and at 3.54 eV all of them do, a spread of 0.16 eV. By axis, it is first reached at 3.38 eV across c and 3.54 eV along c.", "Up to 10 eV, the mean ε₂, smoothed by 0.1 eV, has a peak of 10 at 5.7 eV.", "Sunlight (AM1.5G) offers 1.3 mA/cm² above the band gap of 3.12 eV, of which a film 500 nm thick on a mirror, with no reflection at its front, absorbs 0.7. With only the radiative loss of a perfect absorber with that gap, a film's efficiency would be 1.7%."]}, "run_times": {"this_property": ["HSE06 single point with band energies (24 atoms, 36 k-points, bands at 4 k-points): 99 s on 16 vCPUs (Intel Xeon).", "r²SCAN single point with independent-particle optics (24 atoms, 45 k-points, 216 bands, k·p interpolation between the k-points): 1.7 min on 4 vCPUs (Intel Xeon).", "r²SCAN single point with independent-particle optics (24 atoms, 45 k-points, 1 k-point for the optics, 74 empty bands): 48 s on 4 vCPUs (Intel Xeon).", "Together these used 37 vCPU-minutes."]}}